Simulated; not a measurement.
{"formula": "ZnScInS4", "space_group": "Imma", "property": "electric field gradients and quadrupole couplings", "method": {"name": "r²SCAN", "program": "dft", "known_error": "In our tests on 74 crystals, 83 quadrupole couplings of various elements lay typically 10% from the measured ones, and within 25% four times in five, though small ones can be far off."}, "notes": ["The gradients are for atoms at rest. Vzz is the tensor's principal value of largest size. A coupling is the size of eQVzz/h, for the isotope's tabulated quadrupole moment Q (Stone, IAEA, INDC(NDS)-0833, 2021). A site's number counts its element's sites in the structure's order.", "Spin–orbit coupling is left out, which can move the gradients at and beside In. In our tests it moved some heavy elements' by next to nothing, and Bi's in Bi₂Se₃ by over half.", "The remaining notes are on the crystal's structure and ground state.", "The gap in r²SCAN is typically 20 to 30% too narrow, by our tests."], "caution": "Some of these results are doubtful; see the notes after them.", "structure": {"cell": {"a": 7.419, "b": 7.496, "c": 10.636}, "sites": [["Zn", "4e", 0, 0.25, 0.6273], ["Sc", "4c", 0.25, 0.25, 0.25], ["In", "4a", 0, 0, 0], ["S", "8h", 0, 0.0109, 0.2492], ["S", "8i", 0.2438, 0.25, 0.0062]], "relaxed_in": "r²SCAN", "starting_structure": "a calculated one from the Alexandria database"}, "values": {"sites": {"Zn": {"Vzz_1e21_V_per_m2": -0.44, "asymmetry": 0.82, "isotope": "67Zn", "quadrupole_coupling_size_MHz": 1.29, "highest_NQR_line_MHz": 0.352}, "Sc": {"Vzz_1e21_V_per_m2": 0.82, "asymmetry": 0.44, "isotope": "45Sc", "quadrupole_coupling_size_MHz": 4.37, "highest_NQR_line_MHz": 0.917}, "In": {"Vzz_1e21_V_per_m2": 2.81, "asymmetry": 0.11, "Vzz_axis": "towards a neighbouring S", "isotope": "115In", "quadrupole_coupling_size_MHz": 52.4, "highest_NQR_line_MHz": 8.73}, "S1": {"Vzz_1e21_V_per_m2": 5.87, "asymmetry": 0.72, "isotope": "33S", "quadrupole_coupling_size_MHz": 9.86, "highest_NQR_line_MHz": 5.33}, "S2": {"Vzz_1e21_V_per_m2": -5.57, "asymmetry": 0.67, "isotope": "33S", "quadrupole_coupling_size_MHz": 9.34, "highest_NQR_line_MHz": 5.01}}}, "ground_state": {"method": "r²SCAN", "program": "dft", "energy_above_hull_meV_per_atom": 20, "magnetic_order": "none"}, "notes_on_the_results": {"notes": ["Among the atoms of In, Vzz lies along 2 different directions.", "By Löwdin's projections, In's p orbital along the axis of Vzz holds 0.53 electrons, and the two across it 0.53 each on average. These counts move charge from anions to cations, so they compare only between sites with like neighbours, and to about 0.03 electron. In our tests an imbalance of under 0.2 electron followed the gradient poorly.", "Where the asymmetry is near 1, Vzz's sign and axis say little."]}, "run_times": {"this_property": ["r²SCAN single point with electric field gradients (14 atoms, 5×5×5 k-mesh): 13 s on 4 vCPUs (AMD EPYC).", "r²SCAN single point (14 atoms, 5×5×5 k-mesh): 21 s on 4 vCPUs (AMD EPYC).", "Together these used 2.3 vCPU-minutes."]}}